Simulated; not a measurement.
{"material": "amorphous Si₀.₇Ga₀.₃O₁.₈₅ on GaN", "family": "amorphous insulators on GaN and silicon carbide", "design": {"channel": "GaN", "host": "Si", "guest": "Ga", "share": 0.3, "nitrogen": 0}, "what": "one cell of amorphous Si₀.₇Ga₀.₃O₁.₈₅", "formula": "Ga12O74Si28", "method": "Quenched from the melt with the learned potential PET-MAD, which also gave the vibrations, and relaxed with its cell in r²SCAN (our DFT code). The gap with vibrations is from one snapshot, so its difference from the gap at rest is noisy. A gap is at Γ. It passes over one filled level for every 20 anions, and up to as many empty ones that are spread over fewer than ten atoms. The optical permittivity is from r²SCAN in VASP.", "check_against_measurements": {"summary": "Barriers for holes were compared with 18 photoemission values from three groups, mostly of simple oxides on GaN. A change of insulator within one group's values was 0.63 eV off, against 1.03 eV for predicting no change, but among the metal oxides alone it was hardly better than predicting no change. Barriers for electrons failed the same check (1.6 eV off, no better than no change), and oxynitrides, the interface's own dipole and the other properties are unchecked.", "properties": {"barrier for holes": {"bar": "missed, with an error in a change of 0.63 eV, where 0.5 was allowed and predicting no change gives 1.03", "least_change_taken_as_resolved": "0.65 eV"}}, "failed": {"barrier for electrons": "an error in a change of 1.63 eV, against a bar of 0.50 and 1.60 for predicting no change"}}, "known_limit": "Against 12 measured cases on GaN and SiC, ten of this method's conduction edges were within about 0.8 eV, as often high as low. MgO's was about 3 eV too low, and that of an oxide of Al and Ti 1.5 eV too high. So a change in the barrier for electrons between insulators was no better than predicting none.", "caveats": ["By our own rule, a cell is partly crystallised if its cations' strongest Bragg peak is over half a perfect crystal's. Glassy ones have 0.15 to 0.4 of it, and some lie between.", "The hybrid's gaps of these glasses can miss those of real films by about 2 eV either way. Silica's is 9.9 eV against a measured 8.9 (Afanas'ev and Stesmans, 2000), and MgO's barriers on GaN are 2.3 eV for holes and 0.1 for electrons, against a measured 1.2 and 2.8 (Supardan and colleagues, 2019)."], "quench_ps": 13.8, "partly_crystallised": false, "density_g_cm3": 2.712, "optical_permittivity_zz": 2.277, "gap_ev": {"r2scan": 4.386, "hse06": 5.598, "dielectric_dependent_pbe0": 8.378, "dielectric_dependent_pbe0_with_vibrations": 8.346}, "cations": {"Ga": {"anions_around": 4.083, "median_bond_angstrom": 1.85}, "Si": {"anions_around": 4.0, "median_bond_angstrom": 1.624}}, "largest_force_left_ev_angstrom": 0.06, "structure_from_learned_potential": {"lattice_angstrom": [[11.948, 0.0, 0.0], [0.0, 11.948, 0.0], [0.0, 0.0, 11.948]], "sites_fractional": [["O", 0.8026, 0.9015, 0.3586], ["Ga", 0.5961, 0.7911, 0.6887], ["O", 0.8658, 0.9103, 0.1487], ["O", 0.1612, 0.2665, 0.5824], ["Si", 0.8573, 0.1851, 0.1435], ["O", 0.2943, 0.8699, 0.509], ["Si", 0.34, 0.5575, 0.8174], ["O", 0.5832, 0.6235, 0.9732], ["Si", 0.0559, 0.7001, 0.3158], ["O", 0.8579, 0.0286, 0.7345], ["O", 0.1732, 0.3208, 0.9719], ["Si", 0.4957, 0.2296, 0.3184], ["O", 0.9886, 0.1651, 0.1306], ["Si", 0.1269, 0.0055, 0.6264], ["O", 0.452, 0.5781, 0.742], ["O", 0.2239, 0.1711, 0.14], ["Si", 0.8358, 0.8415, 0.0399], ["Si", 0.7205, 0.1979, 0.9185], ["O", 0.8003, 0.2824, 0.8502], ["Si", 0.1762, 0.61, 0.627], ["O", 0.2294, 0.9802, 0.7167], ["O", 0.8175, 0.1006, 0.244], ["O", 0.4054, 0.0562, 0.1228], ["O", 0.8336, 0.3201, 0.1653], ["O", 0.2574, 0.659, 0.5297], ["Si", 0.1984, 0.9551, 0.8496], ["O", 0.2359, 0.2294, 0.7844], ["O", 0.6763, 0.7517, 0.824], ["Si", 0.9768, 0.784, 0.637], ["O", 0.5025, 0.8199, 0.9402], ["O", 0.321, 0.424, 0.8349], ["Si", 0.5632, 0.1332, 0.5355], ["O", 0.0614, 0.6801, 0.6229], ["O", 0.0066, 0.1539, 0.9154], ["O", 0.5459, 0.4515, 0.5802], ["O", 0.1669, 0.38, 0.3999], ["O", 0.7812, 0.1514, 0.0308], ["Ga", 0.9606, 0.0247, 0.8497], ["Si", 0.8316, 0.7832, 0.419], ["O", 0.7539, 0.4695, 0.0177], ["O", 0.5021, 0.244, 0.5844], ["Si", 0.9927, 0.6426, 0.0851], ["Si", 0.205, 0.3808, 0.528], ["O", 0.91, 0.7303, 0.0223], ["Ga", 0.9486, 0.2934, 0.8722], ["Ga", 0.135, 0.9749, 0.368], ["Si", 0.4221, 0.8883, 0.8558], ["O", 0.7168, 0.711, 0.4264], ["O", 0.4576, 0.6209, 0.1527], ["O", 0.2153, 0.0591, 0.9416], ["O", 0.0349, 0.3256, 0.755], ["Ga", 0.6431, 0.4376, 0.9251], ["O", 0.0451, 0.899, 0.6276], ["O", 0.0665, 0.1101, 0.6949], ["Si", 0.7252, 0.053, 0.7133], ["Ga", 0.1108, 0.1619, 0.0404], ["O", 0.6219, 0.6423, 0.6203], ["O", 0.9614, 0.3842, 0.9993], ["O", 0.7044, 0.8027, 0.0372], ["Ga", 0.4217, 0.9012, 0.5742], ["Ga", 0.4967, 0.2934, 0.0572], ["O", 0.1316, 0.4226, 0.1889], ["Si", 0.4663, 0.3588, 0.5226], ["Si", 0.3089, 0.0953, 0.2134], ["O", 0.5452, 0.8059, 0.5336], ["O", 0.1133, 0.5828, 0.3462], ["O", 0.6899, 0.9179, 0.7019], ["O", 0.1334, 0.796, 0.3859], ["O", 0.0562, 0.715, 0.1819], ["O", 0.6843, 0.1178, 0.6025], ["O", 0.6136, 0.2778, 0.9523], ["O", 0.5213, 0.6111, 0.4069], ["Si", 0.8733, 0.9776, 0.2682], ["Ga", 0.8019, 0.8514, 0.795], ["O", 0.442, 0.0197, 0.8702], ["O", 0.9127, 0.7649, 0.753], ["O", 0.07, 0.9211, 0.8629], ["O", 0.9269, 0.7131, 0.3533], ["O", 0.4862, 0.0313, 0.5708], ["Si", 0.5967, 0.6879, 0.4815], ["O", 0.6772, 0.1023, 0.8312], ["Ga", 0.3638, 0.0848, 0.9825], ["Ga", 0.4118, 0.6107, 0.2972], ["O", 0.542, 0.2586, 0.194], ["Si", 0.566, 0.529, 0.6865], ["O", 0.3797, 0.2439, 0.9592], ["Si", 0.4663, 0.5765, 0.0304], ["O", 0.8773, 0.7948, 0.545], ["O", 0.4881, 0.3465, 0.3896], ["O", 0.5013, 0.4433, 0.0132], ["O", 0.2916, 0.8603, 0.8827], ["Si", 0.8601, 0.4284, 0.0859], ["O", 0.9984, 0.9819, 0.3103], ["O", 0.3148, 0.4967, 0.2909], ["Si", 0.1842, 0.4719, 0.3011], ["O", 0.1487, 0.4823, 0.598], ["O", 0.4538, 0.845, 0.7267], ["O", 0.8472, 0.9217, 0.9272], ["O", 0.3391, 0.7376, 0.3346], ["Si", 0.2614, 0.7601, 0.4384], ["O", 0.153, 0.0413, 0.5017], ["O", 0.5755, 0.1499, 0.3996], ["Ga", 0.1057, 0.4406, 0.0443], ["O", 0.9173, 0.5398, 0.1414], ["O", 0.2378, 0.6147, 0.75], ["Si", 0.6176, 0.7512, 0.949], ["O", 0.6438, 0.4766, 0.7806], ["O", 0.3388, 0.3926, 0.5468], ["O", 0.3735, 0.1723, 0.3072], ["Si", 0.1218, 0.2355, 0.7065], ["O", 0.2483, 0.9917, 0.2732], ["O", 0.0835, 0.5847, 0.0033], ["Si", 0.2784, 0.3072, 0.8854], ["O", 0.3637, 0.6041, 0.9437]]}, "structure_after_r2scan": {"lattice_angstrom": [[12.166, 0.085, -0.377], [0.085, 12.075, 0.052], [-0.377, 0.052, 11.712]], "sites_fractional": [["O", 0.7959, 0.8988, 0.3551], ["Ga", 0.5919, 0.7912, 0.6973], ["O", 0.878, 0.9133, 0.1542], ["O", 0.137, 0.275, 0.5804], ["Si", 0.8637, 0.1733, 0.149], ["O", 0.3026, 0.8763, 0.4843], ["Si", 0.3585, 0.5591, 0.8106], ["O", 0.5897, 0.6381, 0.0104], ["Si", 0.0489, 0.7027, 0.3157], ["O", 0.862, 0.0362, 0.7286], ["O", 0.207, 0.3889, 0.9491], ["Si", 0.4875, 0.2341, 0.3159], ["O", 0.9895, 0.1346, 0.1422], ["Si", 0.123, 0.0075, 0.6307], ["O", 0.4662, 0.6003, 0.7451], ["O", 0.2165, 0.1903, 0.1254], ["Si", 0.8321, 0.8469, 0.0468], ["Si", 0.7214, 0.1837, 0.9175], ["O", 0.7941, 0.2747, 0.8541], ["Si", 0.1856, 0.6155, 0.6211], ["O", 0.2247, 0.9758, 0.7243], ["O", 0.8185, 0.0987, 0.2524], ["O", 0.3897, 0.0625, 0.1254], ["O", 0.8516, 0.3084, 0.164], ["O", 0.2623, 0.6713, 0.5287], ["Si", 0.1972, 0.9476, 0.8569], ["O", 0.2284, 0.2428, 0.7866], ["O", 0.6749, 0.7426, 0.8375], ["Si", 0.9836, 0.7843, 0.6406], ["O", 0.5055, 0.8256, 0.9381], ["O", 0.3571, 0.4237, 0.8041], ["Si", 0.56, 0.1332, 0.5349], ["O", 0.0712, 0.6854, 0.6208], ["O", 0.0005, 0.1443, 0.9187], ["O", 0.5153, 0.4632, 0.5796], ["O", 0.1516, 0.3794, 0.3929], ["O", 0.7859, 0.139, 0.0335], ["Ga", 0.96, 0.0132, 0.8484], ["Si", 0.8297, 0.7825, 0.419], ["O", 0.7674, 0.4551, 0.0085], ["O", 0.5208, 0.25, 0.5879], ["Si", 0.977, 0.639, 0.0828], ["Si", 0.1985, 0.376, 0.5239], ["O", 0.8823, 0.7241, 0.028], ["Ga", 0.9426, 0.2849, 0.8735], ["Ga", 0.136, 0.9782, 0.3711], ["Si", 0.4197, 0.8956, 0.8552], ["O", 0.7162, 0.715, 0.4287], ["O", 0.4504, 0.5731, 0.1625], ["O", 0.2101, 0.0536, 0.9461], ["O", 0.021, 0.3202, 0.7567], ["Ga", 0.658, 0.4135, 0.9134], ["O", 0.042, 0.9027, 0.6306], ["O", 0.0675, 0.1119, 0.6973], ["Si", 0.7305, 0.038, 0.7127], ["Ga", 0.1003, 0.1335, 0.0472], ["O", 0.625, 0.6439, 0.6209], ["O", 0.9748, 0.3733, 0.0023], ["O", 0.7, 0.8274, 0.046], ["Ga", 0.4249, 0.9082, 0.5642], ["Ga", 0.5035, 0.2956, 0.0477], ["O", 0.1468, 0.4498, 0.179], ["Si", 0.4586, 0.3548, 0.5234], ["Si", 0.2973, 0.1098, 0.2089], ["O", 0.5483, 0.8125, 0.5355], ["O", 0.1052, 0.5863, 0.352], ["O", 0.7024, 0.9023, 0.7076], ["O", 0.1326, 0.7984, 0.3776], ["O", 0.044, 0.7133, 0.1785], ["O", 0.6794, 0.0977, 0.5983], ["O", 0.6157, 0.2624, 0.948], ["O", 0.5225, 0.6226, 0.4058], ["Si", 0.8729, 0.9759, 0.2782], ["Ga", 0.8064, 0.8205, 0.8053], ["O", 0.4327, 0.0259, 0.8725], ["O", 0.9259, 0.7585, 0.7578], ["O", 0.0719, 0.9138, 0.8697], ["O", 0.9234, 0.7167, 0.3525], ["O", 0.4712, 0.0439, 0.5656], ["Si", 0.5999, 0.696, 0.4826], ["O", 0.6818, 0.0873, 0.8296], ["Ga", 0.3559, 0.0962, 0.9784], ["Ga", 0.4056, 0.6035, 0.3024], ["O", 0.5336, 0.2594, 0.1922], ["Si", 0.5639, 0.5353, 0.6827], ["O", 0.3809, 0.2515, 0.9534], ["Si", 0.4815, 0.566, 0.0361], ["O", 0.8801, 0.7936, 0.5475], ["O", 0.4826, 0.3482, 0.3892], ["O", 0.5273, 0.4409, 0.0018], ["O", 0.2971, 0.8587, 0.8886], ["Si", 0.8741, 0.4168, 0.0846], ["O", 0.9912, 0.9765, 0.3405], ["O", 0.3077, 0.5014, 0.3361], ["Si", 0.18, 0.4804, 0.3075], ["O", 0.1651, 0.4882, 0.5903], ["O", 0.4545, 0.8571, 0.7242], ["O", 0.8518, 0.9138, 0.9257], ["O", 0.3287, 0.7321, 0.3183], ["Si", 0.2627, 0.7622, 0.4256], ["O", 0.1574, 0.0416, 0.5081], ["O", 0.5671, 0.1502, 0.3971], ["Ga", 0.1106, 0.4582, 0.0304], ["O", 0.9206, 0.5304, 0.1436], ["O", 0.251, 0.6173, 0.7475], ["Si", 0.6174, 0.7577, 0.963], ["O", 0.6449, 0.4725, 0.7736], ["O", 0.3298, 0.356, 0.544], ["O", 0.3642, 0.1836, 0.305], ["Si", 0.1116, 0.2394, 0.7071], ["O", 0.2254, 0.0134, 0.2624], ["O", 0.0551, 0.5934, 0.9888], ["Si", 0.2902, 0.3298, 0.8715], ["O", 0.3794, 0.5955, 0.9428]]}, "run_times": ["r²SCAN and HSE06 on the channel's crystal in our DFT code (4 atoms): 11 s on 16 vCPUs (Intel Xeon).", "melt, quench and vibrations of the glass with PET-MAD, 6 runs (114 atoms): 1,283 to 2,801 s each on 4 vCPUs (AMD EPYC, Intel Xeon).", "r²SCAN relaxation of the glass in our DFT code, 6 runs (114 atoms): 145 to 784 s each on 16 vCPUs (AMD EPYC, Intel Xeon).", "levels of the glass in our DFT code, once with HSE06 and twice with dielectric-dependent PBE0, 6 runs (114 atoms): 273 to 791 s each on 16 vCPUs (AMD EPYC, Intel Xeon).", "melt and quench of the insulator on the channel with PET-MAD, 10 runs (291 atoms): 973 to 1,853 s each on 16 vCPUs (AMD EPYC, Intel Xeon).", "r²SCAN relaxation of the stack in our DFT code, 10 runs (381 atoms): 405 to 937 s each on 16 vCPUs (AMD EPYC, Intel Xeon)."]}